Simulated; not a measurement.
{"formula": "Rb2NpBr4F2", "space_group": "C2/m", "property": "relaxed structure and formation energy", "method": {"name": "r²SCAN+rVV10", "program": "dft", "known_error": "On compounds of Pa to Cm in our tests, with or without rVV10, it missed over 50 measured formation enthalpies by 0.07 to 0.08 eV per atom and 147 volumes by 2.2% on average."}, "notes": ["A learned potential took the relaxation's first steps, and DFT finished it. No distortion of lower symmetry was looked for, except any that an order of spins or orbitals brings, so the crystal may be unstable against one.", "The values with spin–orbit coupling rest on a further run, with no atom moved and the spins started along c. All the others leave it out. With Pa to Cm we haven't tested the coupling's effect on the formation energy against measurement, and it can differ much between functionals and between programs.", "The hull is built from a list of measured and predicted phases of these elements, in the same method. Most of those were relaxed by a learned potential and then loosely by DFT, which in a few left the potential's cell as it was.", "In our tests the cohesive energies of Th to Cm missed by up to 1 eV per atom.", "The formation energy is relative to bcc Rb, α-Np, solid Br₂ and F₂ molecules.", "Our list of phases has no other structure of this formula, so none was compared.", "A partly filled 5f shell has several states in r²SCAN, and a calculation can end in one that is up to 0.1 eV per atom above the lowest, with another gap and another ranking of the magnetic orders.", "The moments on neptunium are the spins alone, without the orbital moment, which opposes the spin and is usually as large or larger. The real moments on neptunium, and their order, may be quite different, or they may vanish.", "Neptunium has no stable isotope, so this crystal is radioactive.", "Its gap is called direct or indirect in the zone of the magnetic cell, which is twice as large as the crystal's primitive cell and folds its bands. r²SCAN puts the filled 5f levels of neptunium too high and the empty ones too low, so the real gap may be much wider than r²SCAN's, as it was by 1.5 to 2 eV in our tests of three dioxides.", "With spin–orbit coupling a gap in r²SCAN+rVV10 is usually too narrow, so it needn't be nearer the real one than the gap without.", "r²SCAN+rVV10 can choose the wrong magnetic order, or give one to a crystal that really has none."], "structure": {"cell": {"a": 11.848, "b": 7.872, "c": 5.85, "beta": 101.69}, "sites": [["Rb", "4i", 0.3309, 0, 0.6747], ["Np", "2a", 0, 0, 0], ["Br", "8j", 0.1056, 0.2591, 0.7905], ["F", "4i", 0.1408, 0, 0.2801]], "relaxed_in": "r²SCAN+rVV10", "before_relaxation": {"source": "a calculated one from the Alexandria database", "space_group": "C2/m", "cell": {"a": 12.279, "b": 8.109, "c": 6.023, "beta": 101.15}, "sites": [["Rb", "4i", 0.3293, 0, 0.6766], ["Np", "2a", 0, 0, 0], ["Br", "8j", 0.1032, 0.2545, 0.7956], ["F", "4i", 0.1343, 0, 0.2696]]}}, "values": {"formation_energy_eV_per_atom": -2.459, "energy_above_hull_meV_per_atom": 35, "cohesive_energy_eV_per_atom": 4.05, "band_gap_eV": 1.78, "gap_is_direct": false, "least_direct_gap_eV": 1.8, "density_g_per_cm3": 4.76, "volume_Å3_per_atom": 29.68, "magnetic_order": "antiferromagnetic", "kind_of_order_is_decided_in_this_method": true, "net_moment_μB_per_formula_unit": 0.0, "formation_energy_with_spin_orbit_eV_per_atom": -2.457, "band_gap_with_spin_orbit_eV": 1.64, "dimensions_of_bonding": 3, "is_polar": false, "nearest_neighbours_Å": {"Np–F": 2.09, "Np–Br": 2.8, "Rb–F": 2.88}, "neighbours": {"Rb": "1 F at 2.88 Å and 8 Br at 3.52 to 3.71 Å", "Np": "2 F at 2.09 Å (180° apart) and 4 Br at 2.80 Å [NpF₂Br₄ octahedron, angles 87 to 93°]", "Br": "1 Np at 2.80 Å and 4 Rb at 3.52 to 3.71 Å", "F": "1 Np at 2.09 Å and 1 Rb at 2.88 Å"}, "lowest_mixture_of_other_formulas": [{"formula": "Rb2NpBr6", "space_group": "P4/mnc", "share_of_atoms": 0.538, "formation_energy_eV_per_atom": -1.873, "structure_is_by_analogy": true}, {"formula": "RbNp3F13", "space_group": "Pmc2_1", "share_of_atoms": 0.291, "formation_energy_eV_per_atom": -3.943, "structure_is_by_analogy": true}, {"formula": "RbBr", "space_group": "Pm-3m", "share_of_atoms": 0.171, "formation_energy_eV_per_atom": -1.985, "structure_is_from": "the Materials Project"}], "energy_above_that_mixture_meV_per_atom": 35}, "notes_on_the_results": {"notes": ["The RbBr in the mixture lies 3 meV per atom below its usual form, which is in space group Fm-3m (COD 9009737)."]}, "run_times": {"relaxation_and_ground_state": ["The learned potential PET-OMat, first guess at the structure, which DFT may not use (9 atoms): 12 s on 4 vCPUs (AMD EPYC).", "r²SCAN+rVV10 single point, 10 runs: from 14 s (9 atoms, 24 k-points, light settings) to 60 s (18 atoms, 15 k-points, spin-polarised, light settings) on 4 vCPUs, summing to 6.3 min.", "r²SCAN+rVV10 single point, 4 runs (spin-polarised): from 15 s (9 atoms, 147 k-points) to 2.1 min (18 atoms, 80 k-points) on 16 vCPUs, summing to 3.9 min.", "r²SCAN+rVV10 relaxation, 3 runs (spin-polarised): from 50 s (9 atoms, 32 k-points, 6 steps) to 94 s (18 atoms, 24 k-points, 2 steps) on 16 vCPUs (Intel Xeon), summing to 3.2 min.", "r²SCAN+rVV10 single point with band energies, 3 runs (18 atoms, spin-polarised): from 64 s (12 k-points, bands at 9 k-points) to 3.9 min (80 k-points, bands at 80 k-points) on 16 vCPUs (Intel Xeon), summing to 7.2 min.", "r²SCAN+rVV10+SOC single point with band energies, 2 runs (18 atoms, 12 k-points): 3.2 min (bands at 9 k-points) and 43 min (with a search for the band edges over many further k-points) on 16 vCPUs.", "Together these used 17 vCPU-hours."]}}